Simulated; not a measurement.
{"formula": "SrIr2Ge2", "space_group": "I4/mmm", "property": "surface energy and work function", "of": {"face": "(1 0 1)", "termination": "Ge, with Ir at 0.46 Å beneath it as cut"}, "method": {"name": "r²SCAN on a slab", "program": "dft", "known_error": "In our r²SCAN tests, work functions were 0.2 eV too low on average and up to 0.7 (37 faces of 16 crystals), and five elements' mean surface energies within 21% of measurement; compounds' are untested."}, "notes": ["The surface stress is rough: in our test on one face of a metal, it went from 0.8 to 1.9 N/m with the mesh and the thickness.", "The slab is bare and stoichiometric. A learned potential (PET-OMat) chose its cut and starting positions, from which r²SCAN relaxed it. A reconstruction may have been missed, and no other thickness was tried.", "The values leave out spin–orbit coupling."], "values": {"surface_energy_J_per_m2": 1.38, "work_function_eV": 4.28, "tensile_surface_stress_averaged_over_directions_N_per_m": -0.7, "outer_atoms_move_out_from_slab_middle_A": {"Ge": 0.22}}, "structure": {"cell": {"a": 4.2, "c": 10.794}, "sites": [["Sr", "2a", 0, 0, 0], ["Ir", "4d", 0, 0.5, 0.25], ["Ge", "4e", 0, 0, 0.3687]], "relaxed_in": "r²SCAN", "starting_structure": "a calculated one from the Materials Project", "slab": {"atoms": 20, "thickness_A": 15.7, "surface_cell": {"a": 4.2, "b": 6.16, "gamma": 109.9}}}, "ground_state": {"method": "r²SCAN", "program": "dft", "energy_above_hull_meV_per_atom": 0, "magnetic_order": "none"}, "notes_on_the_results": {"notes": ["The cut breaks 16.4 Sr–Ge (3.29 Å), 8.2 Ir–Ge (2.46 Å), 8.2 Ir–Ir (2.97 Å), 8.2 Sr–Ir (3.42 Å) and 4.1 Ge–Ge (2.83 Å) bonds per nm², for the two new faces together.", "Another cut of this face gives 1.48 J/m²."]}, "run_times": {"this_property": ["The learned potential PET-OMat, first guess at the structure, which DFT may not use (5 atoms): 10 s on 4 vCPUs (Intel Xeon).", "The learned potential PET-OMat, screening and relaxations of candidate slabs, 3 runs (at most 112 atoms): from 33 s (1 face) to 88 s (12 faces) on 16 vCPUs (AMD EPYC), summing to 2.7 min.", "r²SCAN relaxation in a fixed cell, 4 runs (cell with vacuum): from 29 s (30 atoms, 49 k-points, 4 steps) to 88 s (40 atoms, 30 k-points, 5 steps) on 16 vCPUs (AMD EPYC), summing to 3.6 min.", "r²SCAN single point, 4 runs: from 56 s (5 atoms, 2,873 k-points) to 2.8 min (10 atoms, 1,300 k-points) on 4 vCPUs (AMD EPYC), summing to 6.8 min.", "r²SCAN single point, 4 runs: from 33 s (10 atoms, 1,071 k-points) to 77 s (30 atoms, 91 k-points, cell with vacuum) on 16 vCPUs (AMD EPYC), summing to 3.5 min.", "Together these used 3.1 vCPU-hours.", "These runs were for 4 cuts of its faces together."]}}